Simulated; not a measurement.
{"formula": "CaMg4Sn3", "space_group": "P4/mmm", "property": "relaxed structure and formation energy", "method": {"name": "r²SCAN", "program": "dft", "known_error": "On alloys and other crystals with few anions or none in our tests, it missed measured formation enthalpies by 0.05 eV per atom and volumes by 1.5% on average. Its competing phases and elements may have used any of our builds. Put on one zero, their energies agreed within 0.13 meV per atom in nine of ten, but about one magnetic run in fifty ended in another state."}, "notes": ["A learned potential took the relaxation's first steps, and DFT finished it. No distortion of lower symmetry was looked for, except any that an order of spins or orbitals brings, so the crystal may be unstable against one.", "The values with spin–orbit coupling rest on a further run, with no atom moved. All the others leave it out.", "The hull is built from a list of measured and predicted phases of these elements, in the same method. Most of those were relaxed by a learned potential and then loosely by DFT, which in a few left the potential's cell as it was.", "The states at the Fermi level are averaged over about 0.1 eV.", "A label such as Sn1 counts that element's sites, in the structure's order.", "The formation energy is relative to fcc Ca, hcp Mg and grey Sn.", "Our list of phases has no other structure of this formula, so none was compared.", "r²SCAN puts grey tin, the reference for Sn, about 0.1 eV per atom too far below white tin, the metal (against the real difference in Mehl et al., arXiv:2010.07168). So a metal's formation energy can be about 0.1 eV too high for each Sn atom, as our fit to measured intermetallics also finds, with a wide scatter. That changes its energy above the hull only where elemental Sn is a competing phase."], "structure": {"cell": {"a": 4.726, "c": 9.508}, "sites": [["Ca", "1a", 0, 0, 0], ["Mg", "4i", 0, 0.5, 0.3193], ["Sn", "1b", 0, 0, 0.5], ["Sn", "2h", 0.5, 0.5, 0.1481]], "relaxed_in": "r²SCAN", "before_relaxation": {"source": "a calculated one from the Open Quantum Materials Database", "space_group": "P4/mmm", "cell": {"a": 4.747, "c": 9.574}, "sites": [["Ca", "1a", 0, 0, 0], ["Mg", "4i", 0, 0.5, 0.3197], ["Sn", "1b", 0, 0, 0.5], ["Sn", "2h", 0.5, 0.5, 0.148]]}}, "values": {"formation_energy_eV_per_atom": -0.347, "energy_above_hull_meV_per_atom": 47, "cohesive_energy_eV_per_atom": 2.69, "band_gap_eV": 0.0, "states_at_fermi_level_per_eV_per_atom": 0.17, "unenhanced_sommerfeld_coefficient_mJ_per_K2_per_mol_of_atoms": 0.39, "density_g_per_cm3": 3.86, "volume_Å3_per_atom": 26.55, "magnetic_order": "none", "formation_energy_with_spin_orbit_eV_per_atom": -0.349, "band_gap_with_spin_orbit_eV": 0.0, "states_at_fermi_level_with_spin_orbit_per_eV_per_atom": 0.17, "dimensions_of_bonding": 3, "is_polar": false, "nearest_neighbours_Å": {"Sn–Sn": 2.82, "Mg–Sn": 2.87, "Ca–Sn": 3.63}, "neighbours": {"Ca": "8 Sn at 3.63 Å and 8 Mg at 3.85 Å", "Mg": "4 Sn (2 at 2.87 and 2 at 2.92 Å), 5 Mg (4 at 3.34 and 1 at 3.44 Å) and 2 Ca at 3.85 Å", "Sn1": "8 Mg at 2.92 Å [cube]", "Sn2": "1 Sn at 2.82 Å, 4 Mg at 2.87 Å and 4 Ca at 3.63 Å"}, "lowest_mixture_of_other_formulas": [{"formula": "Mg2Sn", "space_group": "Fm-3m", "share_of_atoms": 0.625, "formation_energy_eV_per_atom": -0.26, "structure_is_from": "the Materials Project"}, {"formula": "CaMgSn", "space_group": "Pnma", "share_of_atoms": 0.25, "formation_energy_eV_per_atom": -0.65, "structure_is_from": "the Materials Project"}, {"formula": "CaSn2", "space_group": "R-3m", "share_of_atoms": 0.125, "formation_energy_eV_per_atom": -0.548, "structure_is_by_analogy": true}], "energy_above_that_mixture_meV_per_atom": 47}, "notes_on_the_results": {"notes": ["No moments survive from a start with parallel spins.", "It has no gap, as the valence and conduction bands overlap, by at least 0.64 eV.", "With spin–orbit coupling it has no gap, as the valence and conduction bands overlap by at least 0.64 eV. Without it there is none, as they overlap by at least 0.64 eV. The two overlaps come from different k-points, so a change in them needn't all be the coupling's."]}, "run_times": {"relaxation_and_ground_state": ["The learned potential PET-MAD, first guess at the structure, which DFT may not use (8 atoms): 15 s on 4 vCPUs (AMD EPYC).", "r²SCAN single point, 3 runs (8 atoms): from 8 s (75 k-points, spin-polarised) to 14 s (144 k-points, spin-polarised, light settings) on 4 vCPUs (AMD EPYC), summing to 31 s.", "r²SCAN relaxation (8 atoms, 192 k-points, 6 steps): 22 s on 4 vCPUs (AMD EPYC).", "r²SCAN relaxation (8 atoms, 432 k-points, 4 steps): 9 s on 16 vCPUs (AMD EPYC).", "r²SCAN single point with band energies, 2 runs (8 atoms, 196 k-points): 7 s (bands at 121 k-points) and 11 s (bands at 338 k-points) on 16 vCPUs (AMD EPYC).", "r²SCAN single point with band energies, 2 runs (8 atoms, 196 k-points): 11 s (bands at 19 k-points) and 11 s (bands at 17 k-points) on 4 vCPUs (AMD EPYC).", "r²SCAN single point with density of states (8 atoms, 108 k-points, 864-point k-mesh for the density of states): 15 s on 4 vCPUs (AMD EPYC).", "r²SCAN+SOC single point with density of states (8 atoms, 108 k-points, 864-point k-mesh for the density of states): 20 s on 16 vCPUs (AMD EPYC).", "r²SCAN+SOC single point with band energies (8 atoms, 108 k-points, bands at 10 k-points): 10 s on 16 vCPUs (AMD EPYC).", "Together these used 22 vCPU-minutes."]}}